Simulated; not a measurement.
{"formula": "MnSn3", "space_group": "P-1", "property": "orbital make-up of the electronic states", "method": {"name": "r²SCAN, with Löwdin's projections of the states", "program": "our DFT code", "known_error": "In our tests on 61 crystals, our DFT code and VASP agreed within 0.05 eV on a centre and 1 point on a share nine times in ten, but another choice of orbitals often changes a share by 10 to 60% of itself, and typically moves a centre by 0.1 eV, or by 0.3 for an early metal's d and 0.7 for a metal's p."}, "notes": ["Our DFT code projects the states on free atoms' orbitals, made orthogonal by Löwdin's method, and our own script averages over energy, so counts and shares are approximate.", "A shell's centre is the mean energy of the middle 80% of its filled states, over all its element's atoms, and its marks are the means around their 10% and 90% points. Its count includes its share of the bonds, so a formally empty shell has one too.", "Energies are from the Fermi level, and states are counted down to −12 eV, or −17 for Sn 5s and Sn 5p. A shell may have gaps between its marks, so its centre is a mean and needn't be a level. Weight in a distant band can pull a mark far out, and the centre too.", "Densities of states are of both spins, and are converged to about 5%, except beside narrow peaks and in dips. Those at the Fermi level are averaged over about 0.1 eV, so beside a steep edge they take in its tail.", "The rest of the states lies in shells that aren't named, such as most elements' outer s, or in no orbital, as between the atoms. Most metals' empty p shells aren't projected on, so their neighbours' counts and shares take in part of that weight.", "These states are calculated without spin–orbit coupling, which would split Sn 5p.", "The remaining notes are on the crystal's structure and ground state.", "r²SCAN puts grey tin, the reference for Sn, about 0.1 eV per atom too far below white tin, the metal (against the real difference in Mehl et al., arXiv:2010.07168). So a metal's formation energy can be about 0.1 eV too high for each Sn atom, as our fit to measured intermetallics also finds, with a wide scatter. That changes its energy above the hull only where elemental Sn is a competing phase.", "r²SCAN can give a metal moments that are too large, or that the real one lacks, and can choose the wrong order."], "caution": "The crystal's structure or ground state is in some doubt; see the notes after the results.", "structure": {"cell": {"a": 5.537, "b": 5.523, "c": 7.1, "alpha": 91.38, "beta": 69.17, "gamma": 74.23}, "sites": [["Mn", "2i", 0.0305, 0.1115, 0.1685], ["Sn", "2i", 0.0783, 0.3573, 0.7905], ["Sn", "2i", 0.2905, 0.7795, 0.4115], ["Sn", "2i", 0.5016, 0.8003, 0.8164]], "relaxed_in": "r²SCAN", "starting_structure": "a calculated one from the Alexandria database"}, "values": {"filled_shells": {"Mn 3d": {"electrons_per_atom": 5.6, "centre_eV": -3.11, "lower_mark_eV": -4.4, "upper_mark_eV": -1.2}, "Sn 5s": {"electrons_per_atom": 1.6, "centre_eV": -6.96, "lower_mark_eV": -9.9, "upper_mark_eV": -2.1}, "Sn 5p": {"electrons_per_atom": 2.6, "centre_eV": -3.16, "lower_mark_eV": -7.9, "upper_mark_eV": -0.7}}, "states_at_the_fermi_level_per_eV_per_atom": 0.48, "mean_states_per_eV_per_atom_in_ranges_from_the_fermi_level": {"−1.5 to 0 eV": 0.52, "−0.3 to 0 eV": 0.46, "0 to 0.3 eV": 0.51, "0 to 1.5 eV": 0.6}, "shares_at_the_fermi_level_percent": {"Sn 5p": 55, "Mn 3d": 29, "Sn 5s": 11, "the rest": 6}, "states_at_the_fermi_level_per_eV_per_atom_of_its_element": {"Mn 3d": 0.55, "Sn 5s": 0.07, "Sn 5p": 0.35}}, "ground_state": {"method": "r²SCAN", "program": "our DFT code", "energy_above_hull_meV_per_atom": 127, "magnetic_order": "antiferromagnetic", "kind_of_order_is_decided_in_this_method": false}, "notes_on_the_results": {"notes": ["Within 1.5 eV of the Fermi level the density of states, per eV and atom and averaged over about 0.1 eV, is highest (0.81) at the upper end of that range. Within 1.5 eV of the Fermi level it is lowest (0.46) at −0.15 eV.", "The remaining notes are on the crystal's structure and ground state.", "Started from a learned potential's guess instead, DFT relaxes the crystal into another form, with space group C2/m and 24.61 Å³ per atom, which is 58 meV per atom lower.", "Another structure of this formula, one built by analogy with a form of CoSn₃, in space group Cmce, lies 53 meV per atom below the crystal.", "The magnetic order is undecided, since the lowest states are too close to rank with confidence."]}, "run_times": {"this_property": ["Our DFT code, r²SCAN single point with density of states (16 atoms, 147 k-points, 845-point k-mesh for the density of states, spin-polarised): 6.2 min on 16 vCPUs (AMD EPYC)."]}}